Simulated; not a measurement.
{"formula": "CrPtB", "space_group": "Cmcm", "property": "plasma frequency and Fermi velocity", "method": {"name": "r²SCAN", "program": "The DFT code and BoltzTraP2 26.3.1", "known_error": "In our tests on 28 metals, its plasma frequencies missed the measured ones by 13% in the median and were mostly too high, most of all in the magnets Fe and FeSn, at 1.7 and 2.6 times the measured."}, "notes": ["BoltzTraP2 interpolated the bands from 3220 irreducible k-points. The sums over the Fermi surface are at 300 K, without spin–orbit coupling. The plasma frequency is Drude's, unscreened. All electrons are taken to have one mean free path λ, which isn't calculated. Correlations that make electrons heavier are left out.", "These are the figures of the magnetic order that is given, and can change much with that order.", "The remaining notes are on the crystal's structure and ground state.", "r²SCAN puts the magnetic metals Cr, Fe and Co too low in energy beside many of their compounds, so one that has been made can seem unstable, most of all where that element is among its competing phases.", "r²SCAN can give a metal moments that are too large, or that the real one lacks, and can choose the wrong order."], "structure": {"cell": {"a": 3.346, "b": 13.866, "c": 2.923}, "sites": [["Cr", "4c", 0, 0.0778, 0.25], ["Pt", "4c", 0, 0.3115, 0.25], ["B", "4c", 0, 0.4662, 0.25]], "relaxed_in": "r²SCAN", "starting_structure": "a calculated one from the Alexandria database"}, "values": {"plasma_frequency_eV": 3.07, "rms_fermi_velocity_1e5_m_per_s": 3.13, "resistivity_times_mean_free_path_1e-16_ohm_m2": 18.6, "lowest_plasma_frequency_eV": 1.63, "highest_plasma_frequency_eV": 4.56, "resistivity_times_mean_free_path_along_best_axis_1e-16_ohm_m2": 8.72, "resistivity_times_mean_free_path_along_worst_axis_1e-16_ohm_m2": 65.3}, "ground_state": {"method": "r²SCAN", "program": "dft", "energy_above_hull_meV_per_atom": 44, "magnetic_order": "antiferromagnetic"}, "notes_on_the_results": {"notes": ["The plasma frequency is 4.56 eV along c, 2.19 along a and 1.63 along b, with a root mean square of 3.07. On their own k-mesh, these sums have 0.42 states per eV and atom at the Fermi level.", "The resistivity times λ is 8.72 × 10⁻¹⁶ Ω m² along c, 31.6 along a and 65.3 along b, with a harmonic mean of 18.6."]}, "run_times": {"this_property": ["r²SCAN single point with band energies, 11 runs (6 atoms, 1,404 k-points, spin-polarised): from 15 s (bands at 194 k-points) to 25 s (bands at 805 k-points) on 16 vCPUs (AMD EPYC), summing to 3.9 min.", "BoltzTraP2, band interpolation and Boltzmann transport, 3 runs (6 atoms, 12 bands): from 6 s (194 irreducible k-points) to 13 s (1,190 irreducible k-points) on 4 vCPUs (AMD EPYC), summing to 25 s.", "BoltzTraP2, band interpolation and Boltzmann transport (6 atoms, 12 bands, 3,220 irreducible k-points): 32 s on 32 vCPUs (AMD EPYC).", "Together these used 81 vCPU-minutes."]}}